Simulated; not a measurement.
{"formula": "C12H4B2Br2Cl4", "space_group": "C2/c", "property": "band gap", "method": {"name": "HSE06, without phonons or spin–orbit coupling, but for the values that name the coupling", "program": "dft", "known_error": ""}, "notes": ["Coordinates of k are in the reciprocal axes of the conventional cell."], "structure": {"cell": {"a": 20.922, "b": 3.83, "c": 17.902, "beta": 103.2}, "sites": [["C", "8f", 0.0374, 0.1803, 0.0731], ["C", "8f", 0.0698, 0.1447, 0.0117], ["C", "8f", 0.0705, 0.3422, 0.1408], ["C", "8f", 0.1337, 0.271, 0.0213], ["C", "8f", 0.1345, 0.4624, 0.1497], ["C", "8f", 0.1663, 0.4256, 0.0896], ["H", "8f", 0.0467, 0.3741, 0.1882], ["H", "8f", 0.1594, 0.2477, 0.9753], ["B", "8f", 0.0332, 0.036, 0.4368], ["Br", "8f", 0.0763, 0.0769, 0.3526], ["Cl", "8f", 0.1732, 0.3484, 0.7348], ["Cl", "8f", 0.2456, 0.4297, 0.5989]], "relaxed_in": "r²SCAN+rVV10", "starting_structure": "a measured one from the Crystallography Open Database"}, "values": {"band_gap_eV": 2.69, "gap_type": "direct", "valence_top_at": "zone-boundary point k = (0.5, 0.5, 0)", "conduction_bottom_at": "zone-boundary point k = (0.5, 0.5, 0)", "least_direct_gap_eV": 2.69, "band_gap_with_spin_orbit_eV": 2.69}, "ground_state": {"method": "r²SCAN+rVV10", "program": "dft", "energy_above_hull_meV_per_atom": 272, "band_gap_eV": 2.1, "magnetic_order": "none"}, "notes_on_the_results": {"notes": ["Spin–orbit coupling doesn't change the gap in r²SCAN on this structure, and so is taken not to change HSE06's."]}, "run_times": {"this_property": ["HSE06 single point with band energies (48 atoms, 20 k-points, bands at 3 k-points): 2.1 min on 32 vCPUs (Intel Xeon).", "r²SCAN single point, 2 runs (48 atoms): 14 s (20 k-points) and 22 s (60 k-points) on 16 vCPUs (Intel Xeon).", "r²SCAN single point with band energies, 2 runs (48 atoms, 20 k-points): 11 s (bands at 33 k-points) and 21 s (bands at 50 k-points) on 16 vCPUs (AMD EPYC).", "r²SCAN+SOC single point with band energies (48 atoms, 20 k-points, with a search for the band edges over many further k-points): 29 s on 16 vCPUs (AMD EPYC).", "Together these used 94 vCPU-minutes.", "Of these, the runs added for a study of the band edges with spin–orbit coupling (methods run: r²SCAN, r²SCAN+SOC) used 26 vCPU-minutes.", "A calculation may also rest on runs that weren't added for it."]}}